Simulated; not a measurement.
{"formula": "RbTlOsCl6", "space_group": "C2", "property": "effective masses", "method": {"name": "r²SCAN+rVV10 without spin–orbit coupling or phonons, as the bare bands' conductivity masses, averaged over each edge's carriers at 300 K", "program": "The DFT code and BoltzTraP2 26.3.1"}, "notes": ["A carrier's mass is the harmonic mean over directions.", "The distance to the next band is the least at one k-point, among the states within 0.1 eV of the edge.", "Spin–orbit coupling on its heavy atoms can change the masses markedly.", "The moments are held in their order, which a real crystal may have lost at 300 K. Another order, even of nearly the same energy, can halve or double a heavy mass.", "Values are capped at 50 mₑ. A heavier mass is only rough, and the interpolation's noise can make it far too light.", "Coordinates of k are in the reciprocal axes of the conventional cell.", "The remaining notes are on the crystal's structure and ground state.", "Without a U, the gap in r²SCAN+rVV10 of a compound with moments on an open d shell can be several times too narrow.", "The magnetic orders were compared without spin–orbit coupling, which is strong on Os, and can change which is lowest.", "r²SCAN+rVV10 can choose the wrong magnetic order, or give one to a crystal that really has none."], "caution": "Some of these results are doubtful; see the notes after them.", "values": {"electron_mass_mₑ": 10, "electron_masses_by_direction_mₑ": {"along c": 4.1, "along b": 26, "normal to the bc plane": "over 50"}, "electron_density_of_states_mass_mₑ": 8.7, "effective_density_of_conduction_states_at_300_K_per_cm3": 6.4e+20, "conduction_bottom_at": "zone-boundary point k = (0.5, 0.5, 0)", "distance_to_the_next_conduction_band_of_its_spin_eV": 0.02, "hole_mass_mₑ": 11, "hole_masses_by_direction_mₑ": {"at 2° from c": 4.1, "at 2° from the normal to the bc plane": "over 50", "along b": "over 50"}, "hole_density_of_states_mass_mₑ": 10, "effective_density_of_valence_states_at_300_K_per_cm3": 8.2e+20, "valence_top_at": "zone-boundary point k = (0.5, 0.5, −0.5)", "distance_to_the_next_valence_band_of_its_spin_eV": 0.37}, "structure": {"cell": {"a": 14.49, "b": 11.737, "c": 7.25, "beta": 118.67}, "sites": [["Rb", "2a", 0, 0, 0], ["Rb", "2b", 0, 0.3543, 0.5], ["Tl", "4c", 0.1825, 0.64, 0.1063], ["Os", "4c", 0.237, 0.2732, 0.2993], ["Cl", "4c", 0.1147, 0.4147, 0.2325], ["Cl", "4c", 0.1322, 0.2066, 0.9506], ["Cl", "4c", 0.1448, 0.6273, 0.6333], ["Cl", "4c", 0.1458, 0.1563, 0.4272], ["Cl", "4c", 0.1622, 0.8415, 0.3587], ["Cl", "4c", 0.1755, 0.892, 0.8283]], "relaxed_in": "r²SCAN+rVV10", "starting_structure": "a calculated one from the Alexandria database"}, "ground_state": {"method": "r²SCAN+rVV10", "program": "dft", "energy_above_hull_meV_per_atom": 95, "magnetic_order": "antiferromagnetic", "kind_of_order_is_decided_in_this_method": false}, "notes_on_the_results": {"notes": ["Electrons, whose edge lies at the zone-boundary point k = (0.5, 0.5, 0): 4.13 mₑ along c, 26.2 along b and 93 normal to the bc plane, with a harmonic mean of 10.3. Their density-of-states mass, with all bands and valleys, is 8.68 mₑ. At the edge's own wavevector, the next band of its spin lies 0.09 eV higher. Among the states within 0.1 eV of the edge, that vertical distance falls to about 0.02 eV.", "Holes, whose edge lies at the zone-boundary point k = (0.5, 0.5, −0.5): 4.06 mₑ at 2° from c, 120 at 2° from the normal to the bc plane and 140 along b, with a harmonic mean of 11.5. Their density-of-states mass, with all bands and valleys, is 10.2 mₑ. At the edge's own wavevector, the next band of its spin lies 0.45 eV lower. Among the states within 0.1 eV of the edge, that vertical distance falls to about 0.37 eV.", "HSE06 puts the valence top at zone-boundary point k = (1, 0, 0), so the holes' masses may differ from these.", "The gap of these bands, 0.44 eV, is well under HSE06's, 1.59, so their edges may be other states than the real ones, or have other shapes.", "The remaining notes are on the crystal's structure and ground state.", "The crystal's relaxation began in space group P312 with 9 atoms in the primitive cell, and didn't keep that symmetry.", "The magnetic order is undecided, since the orders that were compared may have ended in different structures or states."], "on_the_method": {"known_error": "We have no test on magnets or on bands as narrow as its electrons' and holes', whose masses depend strongly on the functional, and whose real carriers often hop as small polarons."}}, "run_times": {"this_property": ["r²SCAN+rVV10 single point with band energies, 4 runs (18 atoms, 75 k-points, spin-polarised): from 1.9 min (bands at 50 k-points) to 9.9 min (bands at 254 k-points) on 16 vCPUs (Intel Xeon), summing to 22 min.", "r²SCAN+rVV10 single point with band energies (18 atoms, 75 k-points, bands at 1 k-point, spin-polarised): 5.9 min on 4 vCPUs (Intel Xeon).", "BoltzTraP2, band interpolation and Boltzmann transport (18 atoms, 8 bands, 264 irreducible k-points): 5 s on 4 vCPUs (AMD EPYC).", "Together these used 6.1 vCPU-hours."]}}